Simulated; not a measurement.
{"formula": "Ba2Ir2In", "space_group": "C2/c", "property": "Mössbauer parameters", "of": {"nucleus": "193Ir"}, "method": {"name": "r²SCAN", "program": "our DFT code", "known_error": "These runs use's own PAW data, which differ from the ground state's."}, "notes": ["Spin–orbit coupling is left out, which can move the gradients at and beside Ir and In. In our tests it moved some heavy elements' by next to nothing, and Bi's in Bi₂Se₃ by over half."], "structure": {"cell": {"a": 10.559, "b": 6.42, "c": 8.214, "beta": 102.41}, "sites": [["Ba", "8f", 0.1463, 0.1369, 0.1412], ["Ir", "8f", 0.1476, 0.343, 0.5099], ["In", "4e", 0, 0.5853, 0.25]], "relaxed_in": "r²SCAN", "starting_structure": "a calculated one from the Alexandria database"}, "values": {"sites": {"Ir": {"isomer_shift_mm_per_s": 1.53, "quadrupole_splitting_mm_per_s": -1.73, "Vzz_1e21_V_per_m2": -10.5, "asymmetry": 0.65, "Vzz_axis": "towards a neighbouring Ir"}}}, "ground_state": {"method": "r²SCAN", "program": "our DFT code", "energy_above_hull_meV_per_atom": 80, "magnetic_order": "none"}, "repeats": [{"of": "a Mössbauer calculation", "report": ["Mössbauer parameters of ¹⁹³Ir, by VASP in r²SCAN, for the crystal at rest and without moments. Every atom is held where it was in our DFT code's calculation of the quadrupole splitting.", "Ir: quadrupole splitting −3.56 mm/s, from Vzz = −21.1 towards a neighbouring Ir and η = 0.78.", "Vzz is in 10²¹ V/m², and the splitting is for Q = +751 mb.", "Spin–orbit coupling is left out, which can move the gradients at and beside Ir and In.", "By ABINIT in r²SCAN, with every atom held where it was in our DFT code's calculation, the isomer shift of ¹⁹³Ir is +1.40 mm/s at Ir. ABINIT freezes the core electrons, so it has a straight-line calibration of its own, which misses 7 measured sites by 0.18 mm/s on average.", "ABINIT's shift is for our DFT code's structure, and comes from a line of its own, fitted to nearly the same measured crystals. The number of sites follows from the structure, which the repeat holds, so it isn't checked.", "In our repeats of about 150 crystals, VASP's gradients of over 10²¹ V/m² at Os to Hg differed in size from those of our DFT code by a median 19%, and were the larger four times in five."]}], "notes_on_the_results": {"notes": ["The parameters are for atoms at rest. Velocities are for the γ ray of 73 keV. The splitting has the sign of eQVzz, for the ground level's tabulated quadrupole moment Q of +751 mb (Stone, IAEA, INDC(NDS)-0833, 2021).", "By Löwdin's projections in our DFT code, Ir's d orbitals hold 8.16 electrons, and dxy + dx²−y² − (dxz + dyz)/2 − dz² is +0.32, with z along the axis of Vzz. These counts move charge from anions to cations, so they compare only between sites with like neighbours, and to about 0.03 electron. A positive imbalance makes Vzz more positive, but uneven p orbitals, which aren't counted, often outweigh it.", "The isomer shift is against Ir metal, from the density at the nucleus by a straight line that is fitted to the measured shifts of 7 sites. So few sites make the known error itself unsure, and five of them are complex ions, which we calculated in salts of our own choice."]}, "run_times": {"this_property": ["Our DFT code, r²SCAN single point with electric field gradients (10 atoms, 1,521 k-points): 51 s on 16 vCPUs (Intel Xeon).", "Our DFT code, r²SCAN single point with electric field gradients on a coarser k-mesh as a check (10 atoms, 702 k-points): 1.8 min on 4 vCPUs (Intel Xeon).", "Our DFT code, r²SCAN single point (10 atoms, 300 k-points): 18 s on 16 vCPUs (AMD EPYC).", "Together these used 26 vCPU-minutes."]}}